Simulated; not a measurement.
{"formula": "Ti2Pt3Al", "space_group": "Cmmm", "property": "magnetic ground state among collinear orders", "method": {"name": "r²SCAN", "program": "dft", "known_error": "On metals with no moment on V to Ni or in an f shell in our tests, it told rightly whether a magnet has a net moment or is an antiferromagnet in 4 of 7, gave moments to 7 of 18 that have no magnetic order, and made weak magnets' moments several times too large. Its competing phases and elements may have used any of our builds. Put on one zero, their energies agreed within 0.13 meV per atom in nine of ten, but about one magnetic run in fifty ended in another state."}, "notes": ["The moments are spins alone, and a site's is that within a sphere whose radius is about 0.4 of its atom's shortest bond.", "A label such as Ti1 counts that element's sites, in the structure's order.", "The polarisation is averaged over about 0.1 eV.", "r²SCAN can give a metal moments that are too large, or that the real one lacks, and can choose the wrong order."], "caution": "Some of these results are doubtful; see the notes after them.", "values": {"magnetic_order": "ferromagnetic", "kind_of_order_is_decided_in_this_method": false, "net_moment_μB_per_formula_unit": 1.66, "magnetisation_T": 0.21, "site_moments_μB": {"Ti1": 0.84, "Ti2": 0.19, "Ti3": 0.72, "Pt1": 0.05, "Pt2": 0.06}, "spin_polarisation_at_fermi_level_percent": 24, "list_of_orders": [{"order": "parallel spins", "energy_meV_per_magnetic_atom": 0}, {"order": "spins opposed in none of the Ti1–Ti3 pairs at 2.85 Å, none of the Ti3–Ti3 pairs at 2.87 Å and all of the Ti1–Ti1 pairs at 7.41 Å", "energy_meV_per_magnetic_atom": 5.2}, {"order": "spins opposed in 1/4 of the Ti1–Ti3 pairs at 2.85 Å, 1/4 of the Ti3–Ti3 pairs at 2.87 Å and none of the Ti1–Ti1 pairs at 7.41 Å", "energy_meV_per_magnetic_atom": 5.6}, {"order": "spins opposed in all of the Ti1–Ti3 pairs at 2.85 Å, none of the Ti3–Ti3 pairs at 2.87 Å and all of the Ti1–Ti1 pairs at 7.41 Å (0.5 μB on Ti)", "energy_meV_per_magnetic_atom": 33}]}, "structure": {"cell": {"a": 4.032, "b": 12.127, "c": 7.415}, "sites": [["Ti", "2a", 0, 0, 0], ["Ti", "2d", 0, 0, 0.5], ["Ti", "4i", 0, 0.334, 0], ["Pt", "4l", 0, 0.5, 0.2584], ["Pt", "8n", 0, 0.166, 0.2643], ["Al", "4j", 0, 0.332, 0.5]], "relaxed_in": "r²SCAN", "starting_structure": "a calculated one from the Alexandria database"}, "ground_state": {"method": "r²SCAN", "program": "dft", "energy_above_hull_meV_per_atom": 41}, "notes_on_the_results": {"notes": ["By their coarse meshes of k-points, the list's energies can be several meV off.", "The magnetic order is undecided, since the lowest states are too close to rank with confidence. One of them has opposed spins and no net moment, and the values are for another.", "No state is clearly lower than this one, of those found from 16 collinear starts. The list's distances and energies, per magnetic atom, are from rougher runs with fewer k-points, on the structure relaxed from parallel spins. With the two compared states relaxed and with the full k-points, the best other state (spins opposed in 1/4 of the Ti1–Ti3 pairs at 2.85 Å, 1/4 of Ti3–Ti3 at 2.87 Å and none of Ti1–Ti1 at 7.41 Å) lies 0.9 meV per magnetic atom lower. That is so slight that parallel spins are shown by convention. The list leaves out further states, from +14.8 up. The atoms that count as magnetic here are 3/4 of the Ti.", "Its bands and formation energy have no values with spin–orbit coupling, since the further runs for that didn't find the crystal's magnetic state again.", "The sizes of their spin moments in μB with the coupling, and in brackets without it, are: Ti 0.19 to 0.81 (0.22 to 0.82), net 1.62 (1.69) per formula unit."]}}